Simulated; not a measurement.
{"formula": "NiTiO3", "space_group": "R-3", "property": "relaxed structure and ground state", "method": {"name": "r²SCANh", "program": "dft", "in_general": "The crystal is relaxed with density functional theory in a plane-wave PAW code, using r²SCANh, a hybrid of r²SCAN with a tenth of exact exchange, with spin. DFT starts from a learned potential's guess (PET-MAD or PET-OMat) where that lies near the starting structure, and from the starting structure too where the guess goes far. A few collinear magnetic orders are tried wherever a moment survives, and the relaxation keeps the starting symmetry unless such an order lowers it. All this is at 0 K, for perfectly ordered crystals, without zero-point energy, spin–orbit coupling, a Hubbard U or long-range dispersion forces. Here r²SCAN relaxes each crystal first and searches its magnetic orders. r²SCANh then relaxes it again on a coarser k-mesh, and its energy is corrected to the usual mesh by the change that r²SCAN shows between the two. That leaves an error of about 2 meV per atom in an insulator, and up to 20 in a metal. Where both functionals give a crystal no moments and a gap of over 0.15 eV, and r²SCAN shows that the coarser mesh displaces its structure, that is corrected in the same way.", "caveats": ["Elemental Ni's magnetic order and energy are in doubt, since its d orbitals have several states. In our tests in HSE06, a ferromagnet of lower symmetry lay 0.05 eV per atom below the cubic one that was compared."]}, "notes": ["Elemental Ni's magnetic order and energy are in doubt, since its d orbitals have several states. In our tests in HSE06, a ferromagnet of lower symmetry lay 0.05 eV per atom below the cubic one that was compared."], "values": {"volume_Å3_per_atom": 9.97, "density_g_per_cm3": 5.15, "band_gap_eV": 3.83, "least_direct_gap_eV": 3.83, "magnetic_order": "antiferromagnetic", "net_spin_moment_μB_per_formula_unit": 0.0, "largest_atomic_spin_moment_μB": 1.68}, "structure": {"cell": {"a": 5.015, "c": 13.734}, "sites": [["Ni", "6c", 0, 0, 0.1502], ["Ti", "6c", 0, 0, 0.3564], ["O", "18f", 0.0157, 0.7009, 0.2532]], "relaxed_in": "r²SCANh", "starting_structure": "a measured one from the Crystallography Open Database", "before_relaxation": {"space_group": "R-3", "cell": {"a": 5.032, "c": 13.792}, "sites": [["Ni", "6c", 0, 0, 0.1494], ["Ti", "6c", 0, 0, 0.3555], ["O", "18f", 0.0178, 0.7027, 0.2545]]}}, "measured": ["Measured at an unlisted temperature: a = 5.032 Å and c = 13.792 Å (Liferovich and Mitchell, Physics and Chemistry of Minerals, 2005; COD 9007389). The relaxed volume is 1.1% smaller. In the measured cell, the relaxed fractional coordinates put every atom within 0.02 Å of its measured place."], "notes_on_the_results": {"notes": ["Relaxed NiTiO₃: space group R-3, 10 atoms in the primitive cell, 9.97 Å³ per atom, 5.15 g/cm³", "Neighbours: Ni has 6 O (3 at 2.04 and 3 at 2.09 Å) [NiO₆ octahedron, angles 79 to 100°]. Ti has 6 O (3 at 1.86 and 3 at 2.09 Å) [TiO₆ octahedron, uneven bonds, angles 79 to 103°]. O has 2 Ti at 1.86 and 2.09 Å and 2 Ni at 2.04 and 2.09 Å. The shortest Ni–Ti distance is 2.83 Å, Ni–Ni 2.93 Å and Ti–Ti 2.96 Å.", "Formation energy: −2.629 eV per atom, from ferromagnetic fcc Ni (space group Fm-3m), hcp Ti (space group P6_3/mmc) and O₂ molecules.", "Magnetism: antiferromagnetic, with no net moment. Spins are parallel out to 2.93 Å, and opposed in all of the Ni–Ni pairs at 4.13 Å and in none at 5.02 Å. The spins form alternating (001) layers, 4.6 Å apart. The moments within atomic spheres, whose radii are about 0.4 of each atom's shortest bond and so grow with it, are Ni ±1.68, Ti ±0.03, O ±0.06 μB. r²SCAN searched the magnetic orders from nine collinear starts, and its best with opposed spins was then relaxed in r²SCANh, as were parallel spins. In r²SCANh it lies 2.5 meV per Ni below them. In r²SCAN itself, the best order with opposed spins lies 4.8 meV per Ni below parallel spins.", "r²SCAN had relaxed the crystal to 10.00 Å³ per atom.", "Band gap (r²SCANh): 3.83 eV, direct. That is in the zone of the magnetic cell, which is twice as large as the crystal's primitive cell and folds its bands. On this structure r²SCAN's gap is 2.39 eV, and its least direct gap is 2.48 eV."]}, "run_times": {"this_calculation": ["r²SCAN single point, 12 runs: from 4 s (10 atoms, 4×4×4 k-mesh, light settings) to 28 s (10 atoms, 4×4×4 k-mesh, spin-polarised, light settings) on 4 vCPUs (Intel Xeon), summing to 3.4 min.", "r²SCAN single point, 5 runs (spin-polarised): from 10 s to 24 s (both of those: 10 atoms, 432 k-points) on 16 vCPUs (Intel Xeon), summing to 73 s.", "r²SCAN relaxation (10 atoms, 98 k-points, spin-polarised, 6 steps): 25 s on 16 vCPUs (Intel Xeon).", "r²SCANh single point, 4 runs (spin-polarised): from 26 s (10 atoms, 4×4×4 k-mesh) to 3.7 min (20 atoms, 32 k-points) on 16 vCPUs (Intel Xeon), summing to 7.3 min.", "PBEsol+U single point, 2 runs (spin-polarised): 7 s (10 atoms, 3×3×3 k-mesh) and 8 s (20 atoms, 16 k-points) on 4 vCPUs (Intel Xeon).", "r²SCANh relaxation, 2 runs (spin-polarised, 5 steps): 98 s (10 atoms, 4×4×4 k-mesh) and 3.8 min (20 atoms, 32 k-points) on 16 vCPUs (Intel Xeon).", "r²SCAN single point with band energies, 3 runs (20 atoms, 242 k-points, spin-polarised): from 11 s (bands at 15 k-points) to 25 s (bands at 47 k-points) on 16 vCPUs, summing to 53 s.", "r²SCANh single point with band energies (20 atoms, 32 k-points, bands at 2 k-points, spin-polarised): 1.9 min on 16 vCPUs (AMD EPYC).", "Together these used 4.8 vCPU-hours."]}}